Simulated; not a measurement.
{"formula": "Y3MgAgAu2Ga2", "space_group": "Amm2", "property": "orbital make-up of the electronic states", "method": {"name": "r²SCAN, with Löwdin's projections of the states", "program": "our DFT code", "known_error": "In our tests on 61 crystals, our DFT code and VASP agreed within 0.05 eV on a centre and 1 point on a share nine times in ten, but another choice of orbitals often changes a share by 10 to 60% of itself, and typically moves a centre by 0.1 eV, or by 0.3 for an early metal's d and 0.7 for a metal's p."}, "notes": ["Our DFT code projects the states on free atoms' orbitals, made orthogonal by Löwdin's method, and our own script averages over energy, so counts and shares are approximate.", "A shell's centre is the mean energy of the middle 80% of its filled states, over all its element's atoms, and its marks are the means around their 10% and 90% points. Its count includes its share of the bonds, so a formally empty shell has one too.", "Energies are from the Fermi level, and states are counted down to −12 eV, or −17 for Y 4d, Ga 4s and Ga 4p. A shell may have gaps between its marks, so its centre is a mean and needn't be a level. Weight in a distant band can pull a mark far out, and the centre too.", "Densities of states are of both spins, and are converged to about 5%, except beside narrow peaks and in dips. Those at the Fermi level are averaged over about 0.1 eV, so beside a steep edge they take in its tail.", "The rest of the states lies in shells that aren't named, such as most elements' outer s, or in no orbital, as between the atoms. Most metals' empty p shells aren't projected on, so their neighbours' counts and shares take in part of that weight.", "The d shell of Y is wide enough to take in part of the neighbours' states, so its weight in the filled states and at the Fermi level can be too high.", "These states are calculated without spin–orbit coupling, which would split Au 5d."], "values": {"filled_shells": {"Y 4d": {"electrons_per_atom": 2.2, "centre_eV": -2.37, "lower_mark_eV": -6.0, "upper_mark_eV": -0.2}, "Ag 4d": {"electrons_per_atom": 9.7, "centre_eV": -5.58, "lower_mark_eV": -6.1, "upper_mark_eV": -4.9}, "Au 5d": {"electrons_per_atom": 9.5, "centre_eV": -5.25, "lower_mark_eV": -5.7, "upper_mark_eV": -4.6}, "Ga 4s": {"electrons_per_atom": 1.3, "centre_eV": -6.37, "lower_mark_eV": -8.3, "upper_mark_eV": -2.4}, "Ga 4p": {"electrons_per_atom": 2.6, "centre_eV": -2.46, "lower_mark_eV": -5.9, "upper_mark_eV": -0.4}}, "states_at_the_fermi_level_per_eV_per_atom": 0.5, "mean_states_per_eV_per_atom_in_ranges_from_the_fermi_level": {"−1.5 to 0 eV": 0.54, "−0.3 to 0 eV": 0.59, "0 to 0.3 eV": 0.43, "0 to 1.5 eV": 0.48}, "shares_at_the_fermi_level_percent": {"Y 4d": 51, "Ga 4p": 21, "Au 5d": 3, "Ga 4s": 1, "Ag 4d": 1, "the rest": 23}, "states_at_the_fermi_level_per_eV_per_atom_of_its_element": {"Y 4d": 0.76, "Ag 4d": 0.046, "Au 5d": 0.065, "Ga 4s": 0.033, "Ga 4p": 0.48}}, "structure": {"cell": {"a": 3.908, "b": 13.086, "c": 7.526}, "sites": [["Y", "2a", 0, 0, 0], ["Y", "4d", 0, 0.2099, 0.392], ["Mg", "2b", 0.5, 0, 0.3504], ["Ag", "2a", 0, 0, 0.6046], ["Au", "4e", 0.5, 0.1639, 0.0986], ["Ga", "4e", 0.5, 0.1293, 0.7177]], "relaxed_in": "r²SCAN", "starting_structure": "a calculated one from the Open Quantum Materials Database"}, "ground_state": {"method": "r²SCAN", "program": "our DFT code", "energy_above_hull_meV_per_atom": 41, "magnetic_order": "none"}, "notes_on_the_results": {"notes": ["Within 1.5 eV of the Fermi level the density of states, per eV and atom and averaged over about 0.1 eV, is highest (0.67) at +1.10 eV. Within 1.5 eV of the Fermi level it is lowest (0.34) at +0.40 eV."]}, "run_times": {"this_property": ["Our DFT code, r²SCAN single point with density of states (9 atoms, 324 k-points, 1,700-point k-mesh for the density of states): 46 s on 16 vCPUs (AMD EPYC)."]}}